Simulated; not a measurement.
{"formula": "BaLa4Cr4TiO15", "space_group": "Cmmm", "property": "band gap", "method": {"name": "HSE06, without phonons or spin–orbit coupling", "program": "dft", "known_error": "In our tests on 44 magnetic insulators of 3d metals, HSE06 missed the measured gap, mostly an edge of absorption, by 0.7 eV on average, and was usually too wide."}, "notes": ["Excitations within a partly filled d shell can absorb light far below this gap.", "The remaining notes are on the crystal's structure and ground state.", "r²SCAN+U can choose the wrong magnetic order, or give one to a crystal that really has none."], "structure": {"cell": {"a": 5.537, "b": 27.493, "c": 3.899}, "sites": [["Ba", "2a", 0, 0, 0], ["La", "4i", 0, 0.1997, 0], ["La", "4i", 0, 0.3969, 0], ["Cr", "4j", 0, 0.101, 0.5], ["Cr", "4j", 0, 0.2994, 0.5], ["Ti", "2c", 0.5, 0, 0.5], ["O", "2b", 0.5, 0, 0], ["O", "4f", 0.25, 0.25, 0.5], ["O", "4i", 0, 0.1049, 0], ["O", "4i", 0, 0.3004, 0], ["O", "8q", 0.2375, 0.4478, 0.5], ["O", "8q", 0.2498, 0.3492, 0.5]], "relaxed_in": "r²SCAN+U (U = 1 eV on Cr and 1.4 eV on Ti)", "starting_structure": "a calculated one from the Materials Project"}, "values": {"band_gap_eV": 3.29, "gap_type": null, "least_direct_gap_eV": null, "sizes_of_the_largest_moments_within_atomic_spheres_μB": {"Cr": 2.37}}, "ground_state": {"method": "r²SCAN+U", "program": "dft", "energy_above_hull_meV_per_atom": 29, "band_gap_eV": 2.15, "magnetic_order": "antiferromagnetic"}, "notes_on_the_results": {"notes": ["Whether the gap is direct is left open, since the calculated cell, of 50 atoms, is nearly 10 copies of a smaller one, whose bands it folds together."]}, "run_times": {"this_property": ["HSE06 single point with band energies (50 atoms, 15 k-points, bands at 7 k-points, spin-polarised): 76 s on 32 vCPUs (AMD EPYC)."]}}